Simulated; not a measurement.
{"formula": "MnCO3", "space_group": "R-3c", "property": "the elastic constants, and the bulk, shear and Young's moduli", "method": {"name": "small strains, starting from the crystal as relaxed in optB88-vdW", "program": "VASP 6.6.1", "run_in": "optB88-vdW", "as_run": ["VASP strained the relaxed crystal, in optB88-vdW."], "by_quantity": ["bulk modulus: optB88-vdW, Hill's mean"], "in_general": "The cell is strained slightly along each independent direction, its atoms are relaxed, and the elastic constants are read from the stresses, in the ground state's own method and magnetic order. The moduli are Hill's means for a dense polycrystal at 0 K. They say how a perfect crystal gives at first, and nothing of when it yields or breaks. Our DFT code, VASP or ABINIT gives the forces and stresses, and our own scripts fit the constants to them. Outside our DFT code they also relax the atoms, and they correct VASP's stress for its cutoff."}, "notes": ["VASP strained the relaxed crystal, in optB88-vdW."], "structure": {"cell": {"a": 4.785, "c": 15.509}, "sites": [["Mn", "6b", 0, 0, 0], ["C", "6a", 0, 0, 0.25], ["O", "18e", 0.271, 0, 0.25]], "relaxed_in": "optB88-vdW", "starting_structure": "a measured one from the Crystallography Open Database"}, "values": {"bulk_modulus_in_GPa": 106, "shear_modulus_in_GPa": 45, "Young's_modulus_in_GPa": 119}, "notes_on_the_results": {"notes": ["Elastic constants in GPa (atoms relaxed under strains of about 1%, x along a and y in the plane of a and b): C₁₁ = 208, C₁₂ = 88.2, C₁₃ = 71.0, C₃₃ = 122, C₄₄ = 40.8, C₁₄ = 16.4.", "A polycrystal, by Hill's mean: bulk modulus 106 GPa, shear modulus 45.5 GPa, Young's modulus 119 GPa, Poisson's ratio 0.31."]}, "run_times": {"this_calculation": ["The learned potential PET-OMat, finite-difference Hessian to precondition DFT's relaxation, 5 runs (10 atoms): 8 to 10 s each on 4 vCPUs (Intel Xeon), summing to 46 s.", "VASP, optB88-vdW relaxation in a fixed cell for the elastic constants, 5 runs (10 atoms, 196 k-points, spin-polarised): from 1.8 min (2 steps) to 7.0 min (4 steps) on 16 vCPUs, summing to 26 min.", "Together these used 6.9 vCPU-hours."]}}